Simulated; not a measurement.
{"title": "Na dissolved in HfN", "series": ["Guests in HfN, between the sites", "Guests in HfN, on the Hf site", "Na in conducting nitrides, between the sites", "Na in conducting nitrides, on a metal's site"], "method": "Plane-wave PAW DFT in our DFT code, in a neutral periodic cell of the ideal crystal, of fixed size, at 0 K, with no zero-point energy or spin–orbit coupling. The learned potential PET-OMat-S 1.0 proposed starting structures, and gives none of the values. r²SCAN relaxed them with quicker settings: a 2×2×2 k-mesh, a smearing of 0.2 eV, coarser grids, larger cores for a host's late metals, and plane waves that fade out around 390 eV. r²SCAN's energies are single points at those structures, on a 6×6×6 mesh (interpolated from a coarser one) with that cutoff at 510 eV and a search for lower electronic and magnetic states, and are extrapolated from a smearing of 0.1 eV to none. PBEsol, RPBE and optB86b-vdW gave single points on the coarse mesh, with spin only where r²SCAN has moments and with those structures stretched to each one's own lattice, and take r²SCAN's correction for the mesh.", "definitions": "A solution energy is that of putting one guest atom in the crystal, and is positive where that costs energy. The guest comes from body-centred cubic Na. A removed host atom goes to a reservoir at either of two limits. Each is where the host meets that pure element (hexagonal close-packed Hf; N₂ gas) or, if that comes first, where the other element's vacancies cost nothing. Each method has its own limits, which are named as in r²SCAN. These are outer bounds, which ignore antisites, the host's other compounds and any that the guest would form. A relaxation volume is by how much the defect would swell a free crystal, from the cell's pressure. The strain energy is roughly what that swelling would take off the solution energy, and hasn't been taken off. A route's highest saddle includes the making of any vacancy, and so is its activation energy in equilibrium, along its easiest direction. Routes and sites that aren't listed aren't compared, and may be lower.", "known_errors": "These solution energies haven't been checked against measurements. Interstitials' barriers in compounds haven't been checked against measurements. In compounds, activation energies were on average 51% off the measured ones, and 9 of 10 were too high. That misses our mark for the values. In tests, a final mesh 1.6 times as dense moved 9 solution energies by 0.03 eV on average (0.9% of their size, and 0.06 eV at most). Cells of twice the size moved 15 solution energies by 0.05 eV on average (1.4% of their size, and 0.19 eV at most). VASP in our DFT code's place moved 9 solution energies by 0.01 eV on average (0.3% of their size, and 0.03 eV at most).", "host": {"name": "HfN", "structure": "rock salt", "space_group": "Fm-3m (225)", "r²SCAN lattice constants, Å": [4.526, 4.526, 4.526], "r²SCAN bulk modulus, GPa": 282, "supercell": "128 sites, at least 12.8 Å from their images", "formation energy, eV per atom": {"r²SCAN": -1.88, "PBEsol": -1.88, "RPBE": -1.46, "optB86b-vdW": -1.88}, "r²SCAN mean Bader charges, e": {"Hf": 2.02, "N": -2.02}, "r²SCAN chemical potentials, in eV from the pure elements'": {"Hf-rich (where N vacancies cost nothing)": {"Hf": -0.43, "N": -3.33}, "N-rich (where Hf vacancies cost nothing)": {"Hf": -1.31, "N": -2.44}}}, "sites": {"on the Hf site": {"solution energy, eV": {"against pure Hf": {"r²SCAN": 1.01, "PBEsol": 1.81, "RPBE": 1.22, "optB86b-vdW": 1.5}, "Hf-rich (where N vacancies cost nothing)": {"r²SCAN": 0.58, "PBEsol": 1.47, "RPBE": 0.85, "optB86b-vdW": 1.18}, "N-rich (where Hf vacancies cost nothing)": {"r²SCAN": -0.3, "PBEsol": -0.43, "RPBE": 0.09, "optB86b-vdW": -0.48}}, "agreement": "r²SCAN, PBEsol, RPBE and optB86b-vdW put its value against pure Hf from 1.01 to 1.81 eV, a spread of 79% of r²SCAN's value.", "in r²SCAN": {"guest's nearest atoms' distances, Å": {"N": [2.33, 2.33, 2.33, 2.33, 2.33, 2.33]}, "guest's Bader charge, e": 0.82, "guest's Bader volume, Å³": 6.3, "guest's moment, μB": 0.0, "relaxation volume, Å³": 0.2, "those distances in the perfect crystal, Å": {"N": [2.26, 2.26, 2.26, 2.26, 2.26, 2.26]}, "guest's distance from the site, Å": 0.0, "largest move of a host atom, Å": 0.07, "strain energy of the fixed cell, eV": 0.0, "atoms around the guest (x y z from it, Å)": "N 2.33 0.00 0.00; N 0.00 0.00 2.33; N 0.00 -2.33 0.00; N -2.33 0.00 0.00; N 0.00 2.33 0.00; N 0.00 0.00 -2.33; Hf 2.24 0.00 -2.24; Hf 0.00 2.24 -2.24; Hf -2.24 0.00 2.24; Hf -2.24 2.24 0.00; Hf 0.00 -2.24 2.24; Hf 2.24 -2.24 0.00; Hf 2.24 2.24 0.00; Hf -2.24 0.00 -2.24; Hf 2.24 0.00 2.24; Hf 0.00 2.24 2.24; Hf -2.24 -2.24 0.00; Hf 0.00 -2.24 -2.24"}}, "added, as an interstitial": {"solution energy, eV": {"r²SCAN": 9.65, "PBEsol": 9.9, "RPBE": 9.74, "optB86b-vdW": 9.66}, "agreement": "r²SCAN, PBEsol, RPBE and optB86b-vdW put it from 9.65 to 9.90 eV, a spread of 3% of r²SCAN's value.", "in r²SCAN": {"form": "The guest lies off the sites, 1.95 Å from the nearest.", "guest's nearest atoms' distances, Å": {"N": [2.05, 2.05, 2.05, 2.06], "Hf": [2.31, 2.31, 2.31, 2.31]}, "guest's Bader charge, e": 0.73, "guest's Bader volume, Å³": 4.9, "guest's moment, μB": 0.0, "relaxation volume, Å³": 16.6, "atoms around the guest (x y z from it, Å)": "N -1.19 1.18 1.18; N 1.18 1.18 -1.19; N 1.18 -1.19 1.18; N -1.19 -1.19 -1.19; Hf -1.33 1.33 -1.33; Hf -1.33 -1.33 1.33; Hf 1.33 -1.33 -1.33; Hf 1.33 1.33 1.33", "strain energy of the fixed cell, eV": 0.16}}}, "compared": {"Hf-rich (where N vacancies cost nothing)": {"lowest of these sites": {"r²SCAN": "Hf site", "PBEsol": "Hf site", "RPBE": "Hf site", "optB86b-vdW": "Hf site"}, "each route's highest saddle over the guest on its lowest site, eV": {"as an interstitial": {"r²SCAN": 10.36, "PBEsol": 9.7, "RPBE": 9.99, "optB86b-vdW": 9.73}, "by Hf vacancies": {"r²SCAN": 5.07, "PBEsol": 6.17, "RPBE": 4.66, "optB86b-vdW": 5.83}}, "lowest of these routes": {"r²SCAN": "by Hf vacancies", "PBEsol": "by Hf vacancies", "RPBE": "by Hf vacancies", "optB86b-vdW": "by Hf vacancies"}}, "N-rich (where Hf vacancies cost nothing)": {"lowest of these sites": {"r²SCAN": "Hf site", "PBEsol": "Hf site", "RPBE": "Hf site", "optB86b-vdW": "Hf site"}, "each route's highest saddle over the guest on its lowest site, or in a pair with a vacancy where that lies lower, eV": {"as an interstitial": {"r²SCAN": 11.24, "PBEsol": 11.61, "RPBE": 10.77, "optB86b-vdW": 11.4}, "by Hf vacancies": {"r²SCAN": 4.19, "PBEsol": 4.28, "RPBE": 3.91, "optB86b-vdW": 4.18}}, "such a pair's depth under the lowest site, with its vacancy paid for and with no clusters, eV": {"on Hf sites": {"r²SCAN": -0.02, "PBEsol": 0.01, "RPBE": 0.01, "optB86b-vdW": 0.01}}, "lowest of these routes": {"r²SCAN": "by Hf vacancies", "PBEsol": "by Hf vacancies", "RPBE": "by Hf vacancies", "optB86b-vdW": "by Hf vacancies"}}}, "run_times": ["r²SCAN relaxation of the perfect supercell, in our DFT code (128 atoms): 129 s on 16 vCPUs (AMD EPYC).", "r²SCAN single points at the full cutoff, on the fine mesh with a search for lower electronic states, and on the coarse mesh, in our DFT code, 3 runs (128 to 129 atoms): 49 to 53 s each on one H100.", "single points in PBEsol, RPBE, optB86b-vdW, in our DFT code, 3 runs (128 to 129 atoms): 206 to 882 s each on 8 vCPUs (AMD EPYC, Intel Xeon).", "relaxations of a reference crystal or molecule in each functional, in our DFT code, 8 runs (2 atoms): 7 to 22 s each on 8 vCPUs (AMD EPYC).", "a search for single sites' forms with the learned potential PET-OMat-S 1.0, which only proposes structures (128 atoms): 83 s on 4 vCPUs (AMD EPYC).", "r²SCAN relaxations of one site, in our DFT code (128 atoms): 208 s on 8 vCPUs (AMD EPYC).", "r²SCAN single points at the full cutoff, on the fine mesh with a search for lower electronic states, and on the coarse mesh, in our DFT code (128 atoms): 580 s on 32 vCPUs (AMD EPYC).", "a search for forms and paths with the learned potential PET-OMat-S 1.0, which only proposes structures (129 atoms): 310 s on 8 vCPUs (Intel Xeon).", "a stretch of the search for the lowest path, which is many r²SCAN relaxations and elastic bands, in our DFT code (129 atoms): 1,572 s on 16 vCPUs (AMD EPYC)."]}